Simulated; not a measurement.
{"material": "amorphous As₁₆In₈Te₇₆", "family": "selector and phase-change alloys", "design": {"base": "Te", "second": "In", "second_percent": 8, "third": "As", "third_percent": 16, "fourth": null, "fourth_percent": 0}, "nominal_atomic_percent": {"As": 16.0, "In": 8.0, "Te": 76.0}, "method": "One cell of this glass. A learned potential (a NEP) made a melt of about 100 atoms at 1400 K. The DFT code then cooled it on r²SCAN+rVV10's own forces, from 1200 to 300 K at 14 K/ps under 0.3 GPa, at Γ, with large-core PAW datasets, a cutoff of 300 eV, a smearing of 0.15 eV, steps of 12 fs and a loose convergence of the electrons. It then relaxed the atoms and the volume at 0 K, with its usual datasets. One cell's values scatter about the glass's. The load was chosen to bring six trial glasses near their measured densities when a learned potential cooled them. So fast a quench leaves more disorder than a real glass has, and the composition may really crystallise or unmix. The DFT code calculated the cells in r²SCAN+rVV10 at Γ, without spin. A cell counts as relaxed if no force is over 0.15 eV/Å. A learned potential proposes how the ions follow a strain or a field, and directions in which it slides are pinned. That can leave one cell's modulus a fifth too high. The moduli are Voigt's averages, an upper bound. Neighbours are counted within 0.4 Å of the sum of their covalent radii but not across four-membered rings, and their means are over the atoms. The mean bond length averages each kind of bond's median. The formation energy is from the elements' crystals, in the same build and at the same cutoff but on their own k-meshes, with no correction. The electrons' responses are plain r²SCAN's. ε∞ and the Born charges are by perturbation theory, on a shifted 2×2×2 mesh. The spectrum is the DFT code's, of independent electrons on a 2×2×2 mesh, with the empty bands raised by HSE06's shift. Tauc's line is fitted where α is 100,000 to 400,000 per cm. The index is at 1550 nm, from that spectrum alone. The index leaves out the defects' absorption, below the Tauc gap or under 0.25 eV in r²SCAN. From that cut up to the foot of the range of Tauc's fit, or to 0.2 eV above the cut if that is higher, ε₂ is capped by a curve of Tauc's form, (1 − cut/E)², which is scaled to meet the spectrum there, so that ε₂ falls to zero with no step. That shape is a choice. The cut, and the share of ε₂ that the cap keeps, are the whole glass's. A nearly gapless cell's index can be a fifth from the others'. In plain r²SCAN this cell's gap is 0.70 eV at Γ, but 0.52 eV on the spectrum's mesh, so a gap at Γ overstates its band gap.", "check_against_measurements": "None of these values has been checked against measurements.", "atoms_in_the_cell": {"As": 16, "In": 8, "Te": 76}, "density_g_per_cm3": 5.594, "youngs_modulus_gpa": null, "mean_coordination": 2.78, "mean_bond_length_angstrom": 2.824, "formation_energy_ev_per_atom": 0.028, "static_dielectric_constant": 39.048, "refractive_index": 4.563, "tauc_gap_ev": 0.693, "bulk_modulus_gpa": null, "shear_modulus_gpa": null, "electronic_dielectric_constant": 17.763, "hse06_gap_between_levels_at_gamma_ev": 0.99, "failures": [], "structure_relaxed_by_dft": {"cubic_cell_side_angstrom": 15.193, "positions_angstrom": {"As": [[2.586, 8.236, 3.286], [1.172, 14.531, 14.826], [10.434, 12.623, 13.618], [7.719, 10.097, 3.037], [13.915, 11.131, 3.476], [2.317, 12.797, 0.915], [14.7, 8.222, 5.478], [2.677, 13.846, 12.893], [9.807, 14.023, 2.17], [13.596, 8.687, 3.267], [7.605, 6.793, 6.036], [7.621, 0.056, 1.895], [1.946, 13.05, 6.006], [10.247, 13.759, 9.918], [5.598, 11.289, 3.495], [5.406, 6.833, 4.857]], "In": [[0.413, 11.018, 0.217], [8.217, 9.779, 6.176], [3.104, 10.549, 12.041], [2.822, 2.429, 12.594], [3.773, 14.986, 3.54], [8.504, 5.384, 2.52], [0.159, 8.208, 11.839], [9.624, 8.406, 15.014]], "Te": [[2.945, 7.116, 14.762], [7.574, 2.701, 11.81], [4.365, 1.805, 1.537], [5.136, 10.761, 13.955], [0.963, 4.343, 11.46], [8.643, 14.524, 13.9], [10.147, 1.287, 12.063], [4.692, 0.258, 13.216], [12.943, 11.61, 1.051], [14.919, 7.696, 9.097], [14.601, 5.059, 2.776], [11.816, 11.382, 5.185], [5.33, 9.337, 5.641], [3.703, 4.514, 8.356], [10.469, 11.559, 8.451], [5.325, 5.183, 14.998], [13.804, 7.056, 13.861], [6.013, 0.863, 10.271], [0.31, 11.023, 12.532], [1.323, 0.471, 8.787], [11.12, 15.028, 4.227], [10.822, 8.821, 5.353], [6.875, 6.013, 8.466], [13.092, 5.399, 6.806], [2.96, 7.706, 11.614], [13.456, 14.831, 0.026], [8.885, 4.675, 5.245], [8.439, 10.817, 0.653], [8.907, 11.119, 12.017], [1.134, 3.338, 8.593], [11.08, 2.26, 8.417], [5.636, 8.318, 9.31], [3.571, 4.02, 3.0], [4.355, 14.049, 6.129], [10.73, 5.615, 8.306], [5.632, 13.471, 1.659], [6.268, 7.113, 2.387], [6.467, 12.42, 12.173], [12.812, 9.862, 9.06], [13.961, 2.205, 14.13], [1.602, 9.736, 5.177], [0.807, 5.902, 5.12], [10.633, 0.747, 0.49], [7.387, 1.548, 4.03], [11.882, 9.284, 13.366], [0.984, 0.162, 11.596], [8.981, 0.524, 6.109], [12.464, 2.617, 10.793], [7.181, 2.139, 8.037], [9.335, 4.874, 13.457], [2.567, 8.224, 8.782], [14.161, 11.398, 6.949], [0.973, 5.195, 14.311], [11.894, 14.754, 8.134], [0.455, 8.335, 1.615], [4.955, 4.426, 12.327], [11.779, 5.683, 10.918], [1.43, 12.509, 8.736], [3.964, 12.172, 9.899], [2.144, 2.377, 4.813], [7.919, 10.123, 8.909], [4.99, 2.955, 6.497], [8.265, 12.208, 4.637], [11.587, 2.443, 2.688], [10.866, 8.472, 10.899], [13.064, 2.61, 6.233], [12.091, 13.443, 11.743], [14.645, 2.406, 3.604], [0.282, 15.103, 5.952], [7.981, 7.191, 13.086], [7.815, 3.584, 0.397], [1.201, 13.819, 3.099], [3.805, 10.067, 1.82], [1.633, 1.898, 0.198], [10.836, 6.72, 1.717], [12.381, 4.193, 0.489]]}}, "notes_on_the_results": {"why_null": "Values of youngs_modulus_gpa, bulk_modulus_gpa and shear_modulus_gpa that aren't known to be sound are left out."}, "run_times": ["melt and quench on a learned NEP in LAMMPS, and an anneal on PET-MAD-S 1.6, of which only 4 hot melts are used here, 6 runs (100 atoms): 599 to 1,114 s each on 4 vCPUs (AMD EPYC, Intel Xeon).", "r²SCAN+rVV10 dynamics in the DFT code, for one of a quench's four stages, 16 runs (100 atoms): 165 to 229 s each on one H100.", "r²SCAN+rVV10 relaxation, 4 runs (100 atoms): 120 to 371 s each on 8 vCPUs (AMD EPYC).", "r²SCAN optical spectrum and HSE06 levels in the DFT code, 4 runs (100 atoms): 167 to 209 s each on 16 vCPUs (AMD EPYC).", "r²SCAN+rVV10 elastic constants in the DFT code, with the ions' moves proposed by the learned potential PET-MAD-S 1.6, 4 runs (100 atoms): 201 to 324 s each on 16 vCPUs (AMD EPYC, Intel Xeon).", "r²SCAN response to a field in the DFT code, 4 runs (100 atoms): 25 to 31 s each on one H100.", "r²SCAN+rVV10 force constants in the DFT code, along moves proposed by the learned potential PET-MAD-S 1.6, 4 runs (100 atoms): 152 to 188 s each on 16 vCPUs (AMD EPYC, Intel Xeon)."]}